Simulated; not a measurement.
{"formula": "Ca2NiPt4Sb3", "space_group": "P-4m2", "property": "orbital make-up of the electronic states", "method": {"name": "r²SCAN, with Löwdin's projections of the states", "program": "our DFT code", "known_error": "In our tests on 61 crystals, our DFT code and VASP agreed within 0.05 eV on a centre and 1 point on a share nine times in ten, but another choice of orbitals often changes a share by 10 to 60% of itself, and typically moves a centre by 0.1 eV, or by 0.3 for an early metal's d and 0.7 for a metal's p."}, "notes": ["Our DFT code projects the states on free atoms' orbitals, made orthogonal by Löwdin's method, and our own script averages over energy, so counts and shares are approximate.", "A shell's centre is the mean energy of the middle 80% of its filled states, over all its element's atoms, and its marks are the means around their 10% and 90% points. Its count includes its share of the bonds, so a formally empty shell has one too.", "Energies are from the Fermi level, and states are counted down to −12 eV, or −17 for Sb 5s and Sb 5p. A shell may have gaps between its marks, so its centre is a mean and needn't be a level. Weight in a distant band can pull a mark far out, and the centre too.", "Densities of states are of both spins, and are converged to about 5%, except beside narrow peaks and in dips. Those at the Fermi level are averaged over about 0.1 eV, so beside a steep edge they take in its tail.", "The rest of the states lies in shells that aren't named, such as most elements' outer s, or in no orbital, as between the atoms. Most metals' empty p shells aren't projected on, so their neighbours' counts and shares take in part of that weight.", "The empty d shell of Ca is projected on for the shares, and not for the counts.", "The d shell of Ca is wide enough to take in part of the neighbours' states, so its weight at the Fermi level can be too high.", "These states are calculated without spin–orbit coupling, which would split Pt 5d and Sb 5p.", "The remaining notes are on the crystal's structure and ground state.", "r²SCAN can give a metal moments that are too large, or that the real one lacks, and can choose the wrong order."], "caution": "The crystal's structure or ground state is in some doubt; see the notes after the results.", "values": {"filled_shells": {"Ni 3d": {"electrons_per_atom": 8.8, "centre_eV": -1.74, "lower_mark_eV": -3.8, "upper_mark_eV": -0.6}, "Pt 5d": {"electrons_per_atom": 9.2, "centre_eV": -3.68, "lower_mark_eV": -5.5, "upper_mark_eV": -1.6}, "Sb 5s": {"electrons_per_atom": 1.6, "centre_eV": -10.4, "lower_mark_eV": -11.5, "upper_mark_eV": -3.8}, "Sb 5p": {"electrons_per_atom": 3.7, "centre_eV": -4.16, "lower_mark_eV": -6.4, "upper_mark_eV": -0.7}}, "states_at_the_fermi_level_per_eV_per_atom": 0.48, "mean_states_per_eV_per_atom_in_ranges_from_the_fermi_level": {"−1.5 to 0 eV": 0.75, "−0.3 to 0 eV": 0.54, "0 to 0.3 eV": 0.49, "0 to 1.5 eV": 0.39}, "shares_at_the_fermi_level_percent": {"Pt 5d": 28, "Sb 5p": 25, "Ni 3d": 20, "Ca 3d": 12, "Sb 5s": 2, "the rest": 13}, "states_at_the_fermi_level_per_eV_per_atom_of_its_element": {"Ca 3d": 0.29, "Ni 3d": 0.98, "Pt 5d": 0.33, "Sb 5s": 0.036, "Sb 5p": 0.4}}, "structure": {"cell": {"a": 4.471, "c": 10.562}, "sites": [["Ca", "2g", 0, 0.5, 0.2438], ["Ni", "1a", 0, 0, 0], ["Pt", "1c", 0.5, 0.5, 0.5], ["Pt", "1d", 0, 0, 0.5], ["Pt", "2g", 0, 0.5, 0.8782], ["Sb", "1b", 0.5, 0.5, 0], ["Sb", "2g", 0, 0.5, 0.6361]], "relaxed_in": "r²SCAN", "starting_structure": "a calculated one from the Alexandria database"}, "ground_state": {"method": "r²SCAN", "program": "our DFT code", "energy_above_hull_meV_per_atom": 98, "magnetic_order": "antiferromagnetic", "kind_of_order_is_decided_in_this_method": false}, "notes_on_the_results": {"notes": ["Within 1.5 eV of the Fermi level the density of states, per eV and atom and averaged over about 0.1 eV, is highest (0.95) at −1.30 eV. Within 1.5 eV of the Fermi level it is lowest (0.32) at the upper end of that range.", "The remaining notes are on the crystal's structure and ground state.", "The magnetic order is undecided, since the lowest states are too close to rank with confidence.", "In its magnetic order, a distortion shifts atoms by up to 0.02 Å, which is averaged out in the structure that is given."]}, "run_times": {"this_property": ["Our DFT code, r²SCAN single point with density of states, with its SCF unconverged, 2 runs (40 atoms, 192 k-points, 675-point k-mesh for the density of states, spin-polarised): 21 to 36 min each on 16 vCPUs.", "Our DFT code, r²SCAN single point with density of states, 2 runs (40 atoms, 192 k-points, 675-point k-mesh for the density of states, spin-polarised): 44 min each on 32 vCPUs (Intel Xeon).", "Together these used 62 vCPU-hours.", "Of these, the runs added for the analysis of the shells (methods run: r²SCAN) used 33 vCPU-hours.", "Of these, the runs added for the analysis of the Fermi level (methods run: r²SCAN) used 29 vCPU-hours.", "A calculation may also rest on runs that weren't added for it."]}}